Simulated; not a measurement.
{"formula": "Mg2Pd9Ag", "space_group": "P4/mmm", "property": "optical response and colour of a metal", "method": {"name": "r²SCAN", "program": "dft", "known_error": "In our tests on 21 metals, its reflectance near 633 nm missed the measured one by 4 percentage points in the median, but by 19 to 28 in copper, TiN and AuAl₂, and in an earlier test by 38 in VN."}, "notes": ["The spectrum is that of independent particles, without local fields or spin–orbit coupling. The free electrons' damping isn't calculated, but taken as 0.1 eV. The transitions between bands are smeared by 0.1 eV, and their lifetimes, which would smooth peaks and dips, are left out.", "A reflectance is a flat surface's at normal incidence, and the colour is that of its mirror reflection in daylight. They and ε are means over polarisations. The film is free-standing and has that mean ε, and the sunlight is AM1.5G. The sphere is far smaller than the wavelength, and a value for a range is a mean over photon energy.", "The lowest plasmon is taken as the first energy at which ε₁ rises through zero with an ε₂ under 2, or under 5 if that zero is sharp."], "structure": {"cell": {"a": 3.939, "c": 11.797}, "sites": [["Mg", "2g", 0, 0, 0.3343], ["Pd", "1c", 0.5, 0.5, 0], ["Pd", "2e", 0, 0.5, 0.5], ["Pd", "2h", 0.5, 0.5, 0.3346], ["Pd", "4i", 0, 0.5, 0.1693], ["Ag", "1a", 0, 0, 0]], "relaxed_in": "r²SCAN", "starting_structure": "a calculated one from the Alexandria database"}, "values": {"unscreened_plasma_energy_of_free_electrons_eV": 5.06, "least_unscreened_plasma_energy_over_polarisations_eV": 5.0, "polarisation_of_plasmon_and_onset": "none, as they are those of the mean ε", "lowest_plasmon_eV": null, "interband_onset_eV": null, "reflectance_percent": {"450 nm": 61, "550 nm": 60, "633 nm": 64, "650 nm": 65}, "permittivity_at_633_nm": {"ε1": -9.4, "ε2": 16}, "interband_ε2": {"0.5 eV": 116, "0.75 eV": 54, "1 eV": 31, "1.25 eV": 22, "1.5 eV": 19, "2 eV": 16, "3 eV": 9.3, "5 eV": 4.6}, "plasmonic_quality_−ε1/ε2_at_633_nm": 0.57, "colour_CIELAB": {"L*": 82, "a*": 3, "b*": 0, "C*": 3}, "sunlight_absorbed_by_an_opaque_piece_percent": 30, "daylight_through_a_10_nm_film_percent": 27, "width_of_hyperbolic_range_eV": 0.0, "absorption_of_a_small_sphere_in_water_um2_per_um3": {"400 to 700 nm": 19, "700 to 1350 nm": 4.5}, "mean_interband_ε2_from_800_to_2500_nm": 41}, "ground_state": {"method": "r²SCAN", "program": "dft", "energy_above_hull_meV_per_atom": 13, "magnetic_order": "none"}, "notes_on_the_results": {"notes": ["The free electrons' plasma energy is 5.06 eV (5.1 across c and 5.0 along c). The mean ε₁ first rises through zero at 7.26 eV, but with an ε₂ of 2.2 that is too damped to count as a plasmon. With such a loss a zero counts only if its width is under a fifth of its energy, and this one's width is 4.22 eV. The mean ε has no plasmon up to 24 eV.", "The mean ε₂ of the transitions between bands is already over 1 at 0.3 eV, the lowest energy that is looked at, so no onset is given.", "At 633 nm, depending on the polarisation, it reflects 63% across c and 66% along c, a contrast of 3 points.", "The absorption of a small sphere of it in water has no strong, clear peak between 0.5 and 5 eV, but rises to 110 μm² per μm³ by 5 eV. The sphere's plasmon needs ε₁ near −3.5 and a small ε₂.", "From 7.24 eV to 7.30 eV, ε₁ is negative for one polarisation and positive for another. But to count as hyperbolic it has to be larger in size than ε₂ in both, and no such range is 0.05 eV wide. Within that stretch it comes nearest at 7.27 eV, where ε is 0.04 + 2.1i across c and −0.04 + 2.2i along c."]}, "run_times": {"this_property": ["r²SCAN single point with independent-particle optics (12 atoms, 324 k-points, 162-point k-mesh for the optics, 203 bands, k·p interpolation between the k-points): 3.1 min on 4 vCPUs (AMD EPYC)."]}}